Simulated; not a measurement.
{"formula": "PbCu2MnCl6", "space_group": "R-3", "property": "magnetic ground state among collinear orders", "method": {"name": "r²SCAN+U (U = 1.7 eV on Mn)", "program": "dft", "known_error": "On oxides and halides with a U in our tests, it told rightly whether a magnet has a net moment or is an antiferromagnet in 158 of 184, missed measured ordered moments by 0.3 μB on average, and gave an order to 10 of 11 that really have none. Its competing phases and elements may have used any of our builds. Put on one zero, their energies agreed within 0.13 meV per atom in nine of ten, but about one magnetic run in fifty ended in another state."}, "notes": ["The moments are spins alone, and a site's is that within a sphere whose radius is about 0.4 of its atom's shortest bond.", "The values with spin–orbit coupling rest on a further run, with no atom moved and the spins started along c. All the others leave it out.", "r²SCAN binds monovalent Cu in halides too weakly against divalent Cu and the metal, by 0.3 to 0.5 eV for each Cu atom in our tests against measurement. So it makes the real CuCl, CuBr and CuI unstable, and halides with less Cu too stable.", "In our tests on five chlorides and bromides, the gap in r²SCAN with a U was up to 1.5 eV too narrow.", "With spin–orbit coupling a gap in r²SCAN+U is usually too narrow, so it needn't be nearer the real one than the gap without.", "The nearest spins form triangles, whose three spins can't all be opposed. So a non-collinear order, which this search leaves out, may be lower."], "caution": "Some of these results are doubtful; see the notes after them.", "structure": {"cell": {"a": 6.661, "c": 18.955}, "sites": [["Pb", "3a", 0, 0, 0], ["Cu", "6c", 0, 0, 0.2413], ["Mn", "3b", 0, 0, 0.5], ["Cl", "18f", 0.0144, 0.3188, 0.4222]], "relaxed_in": "r²SCAN+U (U = 1.7 eV on Mn)", "starting_structure": "a calculated one from the Alexandria database"}, "values": {"magnetic_order": "antiferromagnetic", "kind_of_order_is_decided_in_this_method": true, "net_moment_μB_per_formula_unit": 0.0, "site_moments_μB": {"Mn": [4.49, -4.49]}, "with_spin_orbit": {"sizes_of_spin_moments_μB": {"Mn": 4.49}}, "without_it_on_the_same_k_points": {"sizes_of_spin_moments_μB": {"Mn": 4.49}}, "list_of_orders": [{"order": "the ground state's order (spins opposed in 2/3 of the Mn–Mn pairs at 6.66 Å and 1/3 at 7.40 Å)", "energy_meV_per_magnetic_atom": -1.3}, {"order": "spins opposed in none of the Mn–Mn pairs at 6.66 Å and all at 7.40 Å", "energy_meV_per_magnetic_atom": -0.8}, {"order": "spins opposed in 2/3 of the Mn–Mn pairs at 6.66 Å and 2/3 at 7.40 Å", "energy_meV_per_magnetic_atom": -0.7}, {"order": "parallel spins", "energy_meV_per_magnetic_atom": 0}]}, "ground_state": {"method": "r²SCAN+U", "program": "dft", "energy_above_hull_meV_per_atom": 50}, "notes_on_the_results": {"notes": ["By their coarse meshes of k-points, the list's energies can be several meV off.", "Spins are opposed in 2/3 of the Mn–Mn pairs at 6.66 Å and in 1/3 at 7.40 Å. The spins form alternating (101) layers, 5.5 Å apart. With its spins parallel, the net moment is 5.00 μB per formula unit, which counts the spin outside the spheres too.", "This is the lowest state found from four collinear starts. The list's distances and energies, per Mn, are from rougher runs with fewer k-points, on the structure relaxed from parallel spins. With the full k-points, and relaxed only where that promised a gain, this state lies 1.3 meV per Mn below parallel spins. Relaxing this order promised next to no gain, so its structure is the one to which the parallel start relaxed."]}}